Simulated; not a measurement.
{"formula": "NiTiO3", "space_group": "R-3", "property": "relaxed structure and ground state", "method": {"name": "optB88-vdW", "program": "VASP 6.6.1", "in_general": "The crystal is relaxed with density functional theory in VASP, a plane-wave PAW code, using optB88-vdW, a nonlocal van der Waals functional, with spin. DFT starts from a learned potential's guess (PET-MAD or PET-OMat) where that lies near the starting structure, and from the starting structure too where the guess goes far. A few collinear magnetic orders are tried wherever a moment survives, and the relaxation keeps the starting symmetry unless such an order lowers it. All this is at 0 K, for perfectly ordered crystals, without zero-point energy, spin–orbit coupling or a Hubbard U. VASP gives the energies, forces and stresses, and our own optimiser moves the atoms and the cell, with the stress corrected for the finite cutoff.", "caveats": ["This functional's exchange is a GGA's, which makes a magnetic insulator's gap far too narrow, or closes it. In our test rev-vdW-DF2 gave NiCl₂ 1.0 eV, where HSE06 gave 4.2."]}, "notes": ["This functional's exchange is a GGA's, which makes a magnetic insulator's gap far too narrow, or closes it. In our test rev-vdW-DF2 gave NiCl₂ 1.0 eV, where HSE06 gave 4.2."], "caution": "Some of these results are doubtful; see the notes after them.", "structure": {"cell": {"a": 5.047, "c": 13.755}, "sites": [["Ni", "6c", 0, 0, 0.1512], ["Ti", "6c", 0, 0, 0.3572], ["O", "18f", 0.012, 0.6977, 0.2526]], "relaxed_in": "optB88-vdW", "starting_structure": "a measured one from the Crystallography Open Database", "before_relaxation": {"space_group": "R-3", "cell": {"a": 5.032, "c": 13.792}, "sites": [["Ni", "6c", 0, 0, 0.1494], ["Ti", "6c", 0, 0, 0.3555], ["O", "18f", 0.0178, 0.7027, 0.2545]]}}, "values": {"volume_Å3_per_atom": 10.12, "density_g_per_cm3": 5.07, "formation_energy_eV_per_atom": -2.339, "band_gap_eV": 1.22, "least_direct_gap_eV": 1.25, "magnetic_order": "antiferromagnetic", "net_spin_moment_μB_per_formula_unit": 0.0, "largest_atomic_spin_moment_μB": 1.49}, "measured": ["Measured at an unlisted temperature: a = 5.032 Å and c = 13.792 Å (Liferovich and Mitchell, Physics and Chemistry of Minerals, 2005; COD 9007389). The relaxed volume is 0.3% larger. In the measured cell, the relaxed fractional coordinates put every atom within 0.04 Å of its measured place."], "notes_on_the_results": {"notes": ["Relaxed NiTiO₃: space group R-3, 10 atoms in the primitive cell, 10.12 Å³ per atom, 5.07 g/cm³", "Neighbours: Ni has 6 O (3 at 2.04 and 3 at 2.09 Å) [NiO₆ octahedron, angles 80 to 99°]. Ti has 6 O (3 at 1.88 and 3 at 2.12 Å) [TiO₆ octahedron, uneven bonds, angles 79 to 104°]. O has 2 Ti at 1.88 and 2.12 Å and 2 Ni at 2.04 and 2.09 Å. The shortest Ni–Ti distance is 2.83 Å, Ni–Ni 2.94 Å and Ti–Ti 2.99 Å.", "Formation energy: −2.339 eV per atom, from ferromagnetic fcc Ni (space group Fm-3m), hcp Ti (space group P6_3/mmc) and O₂ molecules.", "Magnetism: antiferromagnetic, with no net moment. Spins are opposed in all of the Ni–Ni pairs at 2.94 Å and in all at 4.16 Å. The spins form alternating (012) layers, 1.5 to 2.2 Å apart. The moments within atomic spheres, whose radii are about 0.4 of each atom's shortest bond and so grow with it, are Ni ±1.49 μB.", "This is the lowest state found from nine collinear starts. On the structure relaxed from parallel spins, rougher runs with fewer k-points give the states these energies in meV per Ni, by the share of Ni–Ni pairs that are opposed: none at 2.95 Å and all at 4.14 Å, −12.5; this order (all at 2.95 Å and all at 4.14 Å), −10.2; all at 2.95 Å and none at 4.14 Å, −10.1; 2/3 at 2.95 Å and none at 4.14 Å, −8.9; parallel, 0. With each relaxed and with the full k-points, this state lies 11.2 meV per Ni below parallel spins. The order that is lowest in the list has no final run to set against this one, so the pattern of the opposed spins is in doubt. The list leaves out further states, from −6.7 up.", "Band gap (optB88-vdW): 1.22 eV, indirect, from a point near k = (0.17, 0.33, 0.58) to the zone-boundary point k = (0, 0.5, 1). The least direct gap is 1.25 eV, at the zone-boundary point k = (0, 0.5, 1). Here k is in the reciprocal axes of the conventional cell."], "on_the_method": {"caveats": ["The order that is lowest in the list has no final run to set against this one, so the pattern of the opposed spins is in doubt."]}}, "run_times": {"this_calculation": ["VASP, optB88-vdW single point, 7 runs (10 atoms): from 31 s (50 k-points, spin-polarised, light settings) to 2.2 min (6×6×6 k-mesh, spin-polarised) on 16 vCPUs (AMD EPYC), summing to 7.9 min.", "VASP, optB88-vdW single point, 6 runs (20 atoms, spin-polarised, light settings): from 69 s (25 k-points) to 3.4 min (32 k-points) on 32 vCPUs, summing to 12 min.", "The learned potential PET-OMat, finite-difference Hessian to precondition DFT's relaxation, 2 runs (10 atoms): 9 to 10 s each on 4 vCPUs (AMD EPYC).", "VASP, optB88-vdW relaxation, 2 runs (10 atoms, 4×4×4 k-mesh, spin-polarised): 2.1 min (3 steps) and 2.5 min (4 steps) on 16 vCPUs (AMD EPYC).", "VASP, optB88-vdW single point with band energies (10 atoms, 6×6×6 k-mesh, bands at 113 k-points, spin-polarised): 4.9 min on 16 vCPUs (AMD EPYC).", "Together these used 11 vCPU-hours."]}}